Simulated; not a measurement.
{"conductor": "Cu (fcc)", "boundary": "Σ33 (441)[1-10] symmetric tilt boundary", "disorientation_deg": 20.1, "series": ["The resistance of grain boundaries in Cu (fcc): symmetric tilt about [1-10]", "The resistance of the Σ33 (441)[1-10] symmetric tilt boundary in cubic conductors"], "method": "Landauer transmission at zero bias between two semi-infinite perfect crystals, from plane-wave PAW DFT in our DFT code, in r²SCAN, PBEsol and LAK (the meta-GGA of Lebeda, Aschebrock and Kümmel), all on one structure. The junction's potential comes from a slab of 176 atoms, with about 15 Å or more of each crystal, k-points that span 38 Å or more, a Gaussian smearing of 0.1 eV and no search for lower electronic states. The program then solved that slab again with Fermi–Dirac occupations at 300 K, on k-points that it chose for an error of 1% in the resistance (64 inequivalent ones in r²SCAN, where the table of runs counts the first run's). Each crystal's potential comes from a bulk run of its own. The plane waves fade out smoothly around 450 eV in r²SCAN, 360 eV in PBEsol and 570 eV in LAK. The conductance per area, G, is averaged over the electrons' energies at 300 K, with the atoms at rest, and is summed over 502 inequivalent k-points in r²SCAN, which the program refined. With G₁ and G₂ the perfect crystals' ballistic conductances, the specific resistance is 1/G − (1/G₁ + 1/G₂)/2, a formula that takes the arriving electrons' directions to be randomised. 1 fΩ m² is 10⁻¹⁵ Ω m².", "structure_found_by": "The clean boundary is flat, ordered and at 0 K. 5,747 trials on interatomic potentials, ranked by the learned potential PET-MAD, proposed its forms. r²SCAN relaxed the best in a periodic bicrystal, whose boundaries are about 13 Å apart, and this is the lowest that ended soundly, or the simplest that ties with it. It was then set between two perfect crystals at r²SCAN's lattice, which were held at the offset of that bicrystal's grains, and r²SCAN relaxed the 25 Å between them again, in a slab with about 7 Å or more of each.", "tests": "On 15 ordered grain boundaries in 11 conductors, 25 Å of each crystal in the slab changed the resistance by at most 0.5%. Relaxing a region about 10 Å thicker around each of those boundaries changed its resistance by at most 2%. As a second code, SIESTA with TBtrans repeated 200 of our smaller ordered boundaries in PBEsol, on the same structures and by the same formula. Of those, 95 had a guest, and 183 were drawn at random. It gave no result on 2 more. Our DFT code's whole resistance differed from SIESTA's by a median 1.3%, and by at most 20%.", "lab_check": "This method missed its lab check. As a share of what measured polycrystals show for each boundary crossed, which is itself uncertain by up to twofold, the median resistance of clean coincidence boundaries was about 90% in Al, 20% in Cu and 20% in Ni. Against less certain measurements it was about 50% in Au and 80% in Mo. Aluminium's coherent twin resisted 9 times as much as in its one measurement, in each of two programs. Earlier studies by this method missed too, as real boundaries in bulk metals resisted more than the calculated ones.", "doubts": ["Some of these results are doubtful; see the notes after them."], "results": {"r²SCAN": {"specific_resistance_fOhm_m2": 0.216, "conductance_per_fOhm_m2": 0.9302, "perfect_crystal's_ballistic_conductance_per_fOhm_m2": 1.16, "percent_of_channels_reflected": 20.1, "program's_estimate_of_the_k_sum's_error_in_the_conductance_percent": 0.4}, "PBEsol": {"specific_resistance_fOhm_m2": 0.214, "conductance_per_fOhm_m2": 0.9326, "perfect_crystal's_ballistic_conductance_per_fOhm_m2": 1.16, "percent_of_channels_reflected": 19.9, "program's_estimate_of_the_k_sum's_error_in_the_conductance_percent": 0.4}, "LAK": {"specific_resistance_fOhm_m2": 0.224, "conductance_per_fOhm_m2": 0.9217, "perfect_crystal's_ballistic_conductance_per_fOhm_m2": 1.16, "percent_of_channels_reflected": 20.6, "program's_estimate_of_the_k_sum's_error_in_the_conductance_percent": 0.4}}, "range_across_methods_as_percent_of_their_mean": 4.7, "resistivity_that_one_such_boundary_across_a_line_every_10_nm_would_add_uOhm_cm": {"r²SCAN": 2.16, "PBEsol": 2.14, "LAK": 2.24}, "the_boundary": {"about": "In r²SCAN, for the clean boundary in the periodic bicrystal. A bond joins atoms within 3.05 Å. An atom is disturbed if its neighbours lie, as a root mean square, over a tenth of the shortest bond from their places in either grain. The grains are distorted even in their middles, so the bicrystal's two boundaries interact. ", "lattice_constants_A": [3.576, 3.576, 3.576], "energy_J_m2": 0.845, "excess_volume_A3_per_A2": 0.18, "repeat's_area_A2": 36.7, "the_boundary's_plane_is": "a glide plane", "disturbed_atoms_per_nm2": 43.6, "net_bonds_missing_per_nm2": 10.9, "shortest_distances_A": {"bicrystal": {"Cu–Cu": 2.38}, "bulk": {"Cu–Cu": 2.53}}}, "its_electrons": {"method": "r²SCAN", "percent_reflected_at_0.15_eV_below_the_Fermi_level_at_it_and_0.15_eV_above": [19, 20, 21], "least_and_most_Bader_charge_e": {"between_the_crystals": {"Cu": [-0.03, 0.02]}, "in_the_lower_crystal": {"Cu": 0.0}}}, "structure": {"repeat_in_the_plane_A": [[2.5284, 0.0, 0.0], [0.0, 14.5244, 0.0]], "lower_crystal": {"fills_the_heights_below_A": 0.4, "vectors_A": [[-2.5284, 0.0, 0.0], [0.0, -14.5244, 0.0], [1.2642, 5.5017, 0.3112]], "atoms_A": [["Cu", 0.632, 10.893, 6.469]]}, "atoms_between_A": [["Cu", 1.896, 8.028, 0.555], ["Cu", 0.632, 13.53, 0.861], ["Cu", 1.896, 4.521, 1.174], ["Cu", 0.632, 9.996, 1.494], ["Cu", 1.896, 0.998, 1.792], ["Cu", 0.632, 6.495, 2.117], ["Cu", 1.896, 11.973, 2.418], ["Cu", 0.632, 2.996, 2.721], ["Cu", 1.896, 8.449, 3.066], ["Cu", 0.632, 13.974, 3.33], ["Cu", 1.896, 4.975, 3.674], ["Cu", 0.632, 10.41, 3.99], ["Cu", 1.896, 1.465, 4.258], ["Cu", 0.632, 6.922, 4.643], ["Cu", 1.896, 12.405, 4.876], ["Cu", 0.632, 3.462, 5.214], ["Cu", 1.896, 8.859, 5.594], ["Cu", 0.632, 14.435, 5.772], ["Cu", 1.896, 5.419, 6.216], ["Cu", 0.632, 10.829, 6.46], ["Cu", 1.896, 1.922, 6.725], ["Cu", 1.896, 12.865, 7.286], ["Cu", 0.632, 7.348, 7.211], ["Cu", 0.632, 3.892, 7.736], ["Cu", 0.632, 0.35, 8.204], ["Cu", 1.896, 9.282, 8.129], ["Cu", 0.632, 11.338, 8.856], ["Cu", 1.896, 5.87, 8.801], ["Cu", 1.896, 2.272, 9.214], ["Cu", 1.896, 13.347, 9.693], ["Cu", 0.632, 7.846, 9.922], ["Cu", 0.632, 4.178, 10.216], ["Cu", 1.896, 9.961, 10.543], ["Cu", 0.632, 0.675, 10.706], ["Cu", 0.632, 11.968, 11.245], ["Cu", 1.896, 6.118, 11.32], ["Cu", 1.896, 2.454, 11.761], ["Cu", 1.896, 8.408, 12.354], ["Cu", 1.896, 13.859, 12.355], ["Cu", 0.632, 4.315, 12.627], ["Cu", 1.896, 11.577, 13.249], ["Cu", 0.632, 6.597, 13.521], ["Cu", 0.632, 1.146, 13.522], ["Cu", 0.632, 9.716, 14.115], ["Cu", 0.632, 13.38, 14.556], ["Cu", 1.896, 4.706, 14.631], ["Cu", 1.896, 7.937, 15.17], ["Cu", 0.632, 2.699, 15.333], ["Cu", 1.896, 11.441, 15.66], ["Cu", 1.896, 0.584, 15.954], ["Cu", 0.632, 6.085, 16.183], ["Cu", 0.632, 9.534, 16.662], ["Cu", 0.632, 13.133, 17.075], ["Cu", 1.896, 4.075, 17.02], ["Cu", 0.632, 2.019, 17.746], ["Cu", 1.896, 7.612, 17.672], ["Cu", 1.896, 11.154, 18.14], ["Cu", 1.896, 0.086, 18.665], ["Cu", 0.632, 5.603, 18.59], ["Cu", 0.632, 9.184, 19.151], ["Cu", 1.896, 3.567, 19.415], ["Cu", 0.632, 12.681, 19.66], ["Cu", 1.896, 7.173, 20.104], ["Cu", 0.632, 1.596, 20.282], ["Cu", 1.896, 10.724, 20.661], ["Cu", 0.632, 5.143, 21.0], ["Cu", 1.896, 14.184, 21.233], ["Cu", 0.632, 8.727, 21.618], ["Cu", 1.896, 3.148, 21.886], ["Cu", 0.632, 12.238, 22.202], ["Cu", 1.896, 6.712, 22.546], ["Cu", 0.632, 1.187, 22.81], ["Cu", 1.896, 10.258, 23.155], ["Cu", 0.632, 4.711, 23.458], ["Cu", 1.896, 13.757, 23.759], ["Cu", 0.632, 8.26, 24.084], ["Cu", 1.896, 2.733, 24.382], ["Cu", 0.632, 11.783, 24.702], ["Cu", 1.896, 6.268, 25.014], ["Cu", 0.632, 0.765, 25.321]], "upper_crystal": {"fills_the_heights_above_A": 25.476, "vectors_A": [[2.5284, 0.0, 0.0], [0.0, 14.5244, 0.0], [-1.2642, -5.5017, 0.3112]], "atoms_A": [["Cu", 1.896, 3.631, 19.407]]}}, "notes_on_the_results": {"doubts": ["Few or none of the search's random starts led straight to this form, so a lower one may well exist.", "The bicrystal in which it was searched was distorted even in its grains' middles, so thicker grains may have another form."]}, "run_times": ["r²SCAN relaxation between two leads, in our DFT code (124 atoms): 15 s on one H200.", "r²SCAN transmission in our DFT code (176 atoms): 223 s on one H200.", "PBEsol transmission in our DFT code (176 atoms): 181 s on one H200.", "LAK transmission in our DFT code (176 atoms): 276 s on one H200."]}